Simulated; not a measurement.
{"formula": "BaCu4F12", "space_group": "Im-3m", "property": "magnetic ordering temperature, exchange couplings and magnons", "method": {"name": "r²SCAN linear response, with a classical Monte Carlo", "program": "The DFT code and UppASD 6.0.2", "known_error": "Our tests had too few crystals with such spins to give its error, but a weak ferromagnet's temperature can be over ten times too high."}, "notes": ["These values belong to the calculated collinear order, which may well not be the real one, and another order would have others.", "The spins are turned slightly, with all the electrons free to relax, and the energy is mapped on E = −Σ J e·e over pairs of unit vectors, so a positive J favours parallel spins.", "The response is on a k-mesh of 512 points, with 182 empty bands and a smearing of 0.1 eV.", "The Curie–Weiss temperature is much rougher than an ordering temperature, and can have the wrong sign where couplings compete.", "The remaining notes are on the crystal's structure and ground state.", "Without a U, r²SCAN can turn an insulating oxide or halide with moments into a metal.", "r²SCAN can give a metal moments that are too large, or that the real one lacks, and can choose the wrong order."], "caution": "Some of these results are doubtful; see the notes after them.", "structure": {"cell": {"a": 7.769}, "sites": [["Ba", "2a", 0, 0, 0], ["Cu", "8c", 0.25, 0.25, 0.25], ["F", "24h", 0, 0.2459, 0.2459]], "relaxed_in": "r²SCAN", "starting_structure": "a calculated one from the Alexandria database"}, "values": {"neel_temperature_K": null}, "ground_state": {"method": "r²SCAN", "program": "dft", "energy_above_hull_meV_per_atom": 50, "magnetic_order": "antiferromagnetic", "kind_of_order_is_decided_in_this_method": false}, "notes_on_the_results": {"notes": ["This response gave KCuF₃ over four times its measured temperature, so for a fluoride with spins on Cu none of the figures below is given as a value.", "An oxide or a halide without a gap is often a false metal, whose couplings can be far from the real crystal's.", "In this calculation it is a metal. Its spins are Cu 1.23 μB, with what they induce around them.", "The chief couplings in meV, each with the first atom's number of such neighbours and how their spins lie: Cu–Cu −21.2 (4 at 3.88 Å, opposed), +17.1 (2 at 3.88 Å, parallel), −2.9 (8 at 5.49 Å, opposed), +0.3 (4 at 5.49 Å, parallel), +1.8 (4 at 7.77 Å, parallel), −0.1 (2 at 7.77 Å, parallel), +0.40 (16 at 8.69 Å, half opposed), −0.19 (8 at 8.69 Å, opposed).", "All of one atom's couplings add up to: Cu +150 meV. In such a sum each counts as positive where it favours this order. The model fades them out between 7 and 14 Å, and each sum is of the faded ones, though the chief couplings are given whole. Pairs that the crystal's symmetry relates have different couplings in this order, which no Heisenberg model on a rigid lattice would give. One cause may be that the order strains the cell, so that the pairs' lengths differ from those listed by up to 0.18 Å. The couplings are therefore averaged for all but the magnons, and then add up to: Cu +28.7 meV. In the model, parallel spins lie 46 meV per spin above this order, with the structure held.", "Cooled in UppASD, the model ends in another collinear order, 1.7 meV per spin below this order. That gain is 10.5% of the cooled state's energy. In that state the Cu–Cu pairs at 3.88 Å that are parallel in this order have a mean cosine of −1.00, and the Cu–Cu pairs at 5.49 Å that are opposed in this order have a mean cosine of +1.00.", "In a classical Monte Carlo (UppASD) the cooled state orders at 64 K, against 124 K in mean field. That state isn't the collinear order that was calculated. Couplings from small turns may not hold so far from the calculated order, so they suggest only that turning some spins would lower it. The Curie–Weiss temperature is −243 K.", "The remaining notes are on the crystal's structure and ground state.", "The magnetic order is in doubt, since the runs that ranked the orders may have filled the orbitals differently.", "In its magnetic order, a distortion strains the crystal by up to 2.3%, which is averaged out in the structure that is given."]}, "run_times": {"this_property": ["r²SCAN single point (17 atoms, 4×4×4 k-mesh, spin-polarised, light settings): 22 s on 4 vCPUs (AMD EPYC).", "r²SCAN single point with exchange couplings (17 atoms, 8×8×8 k-mesh, spin-polarised): 56 min on 32 vCPUs (AMD EPYC).", "UppASD, classical Heisenberg Monte Carlo temperature scan with the model's ground state and spin waves (4 spins and 388 couplings per cell, supercells of some thousands of spins): 29 s on 16 vCPUs (AMD EPYC).", "Together these used 30 vCPU-hours."]}}